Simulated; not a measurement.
{"formula": "Fe2IrGa", "space_group": "P4/mmm", "property": "optical response and colour of a metal", "method": {"name": "r²SCAN", "program": "dft", "known_error": "In our tests on 21 metals, its reflectance near 633 nm missed the measured one by 4 percentage points in the median, but by 19 to 28 in copper, TiN and AuAl₂, and in an earlier test by 38 in VN."}, "notes": ["The spectrum is that of independent particles, without local fields or spin–orbit coupling. The free electrons' damping isn't calculated, but taken as 0.1 eV. The transitions between bands are smeared by 0.1 eV, and their lifetimes, which would smooth peaks and dips, are left out.", "A reflectance is a flat surface's at normal incidence, and the colour is that of its mirror reflection in daylight. They and ε are means over polarisations. The film is free-standing and has that mean ε, and the sunlight is AM1.5G. The sphere is far smaller than the wavelength, and a value for a range is a mean over photon energy.", "These are the figures of the magnetic order that is given, and can change much with that order. The plasma energy and colour can be far off if the moments are false.", "The lowest plasmon is taken as the first energy at which ε₁ rises through zero with an ε₂ under 2, or under 5 if that zero is sharp. The strongest peak of energy loss can lie far higher. Over 8 eV ε₁ often grazes zero, so the plasmon can be many eV wide, and another zero could have counted. Its energy hasn't been tested against measurement.", "The remaining notes are on the crystal's structure and ground state.", "r²SCAN puts the magnetic metals Cr, Fe and Co too low in energy beside many of their compounds, so one that has been made can seem unstable, most of all where that element is among its competing phases.", "r²SCAN can give a metal moments that are too large, or that the real one lacks, and can choose the wrong order."], "caution": "The crystal's structure or ground state is in some doubt; see the notes after the results.", "values": {"unscreened_plasma_energy_of_free_electrons_eV": 4.88, "least_unscreened_plasma_energy_over_polarisations_eV": 3.81, "polarisation_of_plasmon_and_onset": "across c", "lowest_plasmon_eV": 18.66, "interband_onset_eV": null, "reflectance_percent": {"450 nm": 51, "550 nm": 64, "633 nm": 63, "650 nm": 64}, "permittivity_at_633_nm": {"ε1": -6.9, "ε2": 27}, "interband_ε2": {"0.5 eV": 50, "0.75 eV": 35, "1 eV": 33, "1.25 eV": 38, "1.5 eV": 35, "2 eV": 26, "3 eV": 13, "5 eV": 8.7}, "plasmonic_quality_−ε1/ε2_at_633_nm": 0.26, "colour_CIELAB": {"L*": 83, "a*": -4, "b*": 10, "C*": 10}, "sunlight_absorbed_by_an_opaque_piece_percent": 38, "daylight_through_a_10_nm_film_percent": 19, "width_of_hyperbolic_range_eV": 0.0, "absorption_of_a_small_sphere_in_water_um2_per_um3": {"400 to 700 nm": 15, "700 to 1350 nm": 3.7}, "mean_interband_ε2_from_800_to_2500_nm": 37}, "structure": {"cell": {"a": 3.67, "c": 3.907}, "sites": [["Fe", "2e", 0, 0.5, 0.5], ["Ir", "1a", 0, 0, 0], ["Ga", "1c", 0.5, 0.5, 0]], "relaxed_in": "r²SCAN", "starting_structure": "a calculated one from the Alexandria database"}, "ground_state": {"method": "r²SCAN", "program": "dft", "energy_above_hull_meV_per_atom": 36, "magnetic_order": "ferromagnetic"}, "notes_on_the_results": {"notes": ["The free electrons' plasma energy is 4.88 eV (5.3 across c and 3.8 along c). The plasmon is given for light polarised across c, where the crystal conducts best. With the transitions between bands, the lowest plasmon lies at 18.66 eV, where that polarisation's ε₁ rises through zero and ε₂, with the free electrons' part, is 1.1.", "For light polarised across c, the ε₂ of the transitions between bands is already over 1 at 0.3 eV, the lowest energy that is looked at, so no onset is given. A clear window, in which it stays under 1 just above the plasmon, is looked for only where the plasmon lies under 5 eV.", "The absorption of a small sphere of it in water has no strong, clear peak between 0.5 and 5 eV, but rises to 55 μm² per μm³ by 5 eV. The sphere's plasmon needs ε₁ near −3.5 and a small ε₂.", "From 5.91 eV to 7.17 eV, ε₁ is negative for one polarisation and positive for another, and that is the widest of several such stretches. But to count as hyperbolic it has to be larger in size than ε₂ in both, and no such range is 0.05 eV wide. Within that stretch it comes nearest at 6.50 eV, where ε is −1.3 + 6.3i across c and 1.3 + 6.5i along c.", "The remaining notes are on the crystal's structure and ground state.", "Another structure of this formula, one from OQMD in space group F-43m, lies 15 meV per atom below the crystal."]}, "run_times": {"this_property": ["r²SCAN single point with independent-particle optics (4 atoms, 3,888 k-points, 972-point k-mesh for the optics, 69 bands, k·p interpolation between the k-points, spin-polarised): 1.9 min on 4 vCPUs (Intel Xeon)."]}}